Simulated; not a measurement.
{"formula": "Ba3Sr3NbO8", "space_group": "R-3m", "property": "magnetic moments under pressure", "method": {"name": "r²SCAN, from cells of slightly less and more volume with the shape and atoms relaxed, at 0 K", "program": "dft", "known_error": "In our tests of r²SCAN on three strongly magnetic metals, the net moment's fall with pressure was within 12% of the measured one in two of them, but three times too small in YFe₂, and in 29 crystals whose d ln m/d ln V was 1 or more, another meta-GGA found no magnetic order in half, and typically differed by a factor of two in the rest."}, "notes": ["The remaining notes are on the crystal's structure and ground state.", "Without a U, r²SCAN can turn an insulating oxide or halide with moments into a metal.", "r²SCAN can give a metal moments that are too large, or that the real one lacks, and can choose the wrong order."], "caution": "The crystal's structure or ground state is in some doubt; see the notes after the results.", "structure": {"cell": {"a": 7.274, "c": 18.722}, "sites": [["Ba", "9d", 0.5, 0, 0.5], ["Sr", "9e", 0.5, 0, 0], ["Nb", "3a", 0, 0, 0], ["O", "6c", 0, 0, 0.2573], ["O", "18h", 0.1322, 0.8678, 0.0612]], "relaxed_in": "r²SCAN", "starting_structure": "a calculated one from the Alexandria database"}, "values": {"log_moment_slope_with_log_volume": 4.17, "hydrostatic_bulk_modulus_GPa": 75.6}, "ground_state": {"method": "r²SCAN", "program": "dft", "energy_above_hull_meV_per_atom": 90, "magnetic_order": "ferromagnetic", "kind_of_order_is_decided_in_this_method": false}, "notes_on_the_results": {"notes": ["With 2% less and more volume (steps of 0.02 in ln V), and the shape and atoms relaxed, in the same magnetic order, the pressure changes by +1.57 and −1.45 GPa, which is a bulk modulus of 75.6 GPa. Each 1% of volume changes a by 0.39% and c by 0.22%.", "The integral of the spin density's size, which is 0.06 μB per atom, changes by −10.32% when squeezed and by +6.35% when stretched, so d ln m/d ln V is 4.17. The net moment changes by −0.085 and +0.051 μB per formula unit.", "The remaining notes are on the crystal's structure and ground state.", "The magnetic order is undecided, since no order with opposed spins was tried.", "The ground state's Fermi level lies about 1.0 eV above a gap of about 2.8 eV, with 1 electron between them for every 15 atoms."]}, "run_times": {"this_property": ["r²SCAN relaxation in a fixed cell, 5 runs (15 atoms, 7×7×7 k-mesh, spin-polarised): from 22 s (1 step) to 43 s (4 steps) on 16 vCPUs (AMD EPYC), summing to 2.6 min."]}}